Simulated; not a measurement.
{"material": "amorphous Lu₂O₃ on InSb", "family": "amorphous insulators on silicon, germanium and other cubic channels", "design": {"channel": "InSb", "host": "Lu", "guest": null, "share": 0.4, "nitrogen": 0}, "what": "one periodic stack of amorphous Lu₂O₃ and InSb(001), with two interfaces", "formula": "In48Lu70O117Sb40", "method": "A stack is periodic, with two abrupt interfaces on InSb(001), and has no native oxide, interlayer, hydrogen or fixed charge. Both of the channel's faces end in In. The insulator has just enough extra anions to take the electrons of the faces' cut bonds. The insulator was melted and quenched between the faces by the learned potential PET-MAD, with every mass set to 25 u, under restraints that keep the channel whole, its back bonds free of anions, the anions apart and the film unpolarised. Then r²SCAN relaxed it for up to about eight steps at one k-point, with the channel's inner planes held, and lined up the two sides by the potentials at their atoms. The insulator's edges are medians over 6 cells of the glass alone, which PET-MAD quenched and r²SCAN relaxed. They are from PBE0 with 1/ε∞ of exact exchange, in one snapshot of PET-MAD's zero-point and 300 K vibrations. The channel's edges are HSE06's at r²SCAN's lattice, with the valence edge raised as spin–orbit coupling raises r²SCAN's. The code is our DFT code, but for the channel's lattice and spin–orbit shift and the glass's ε∞, which are VASP's.", "check_against_measurements": {"summary": "This method failed its check, against internal photoemission from one group on 12 channels and photoemission from seven groups on silicon. Between channels, a change in the insulator's conduction edge over the channel's valence edge was 0.68 eV off (root mean square), where 0.5 was allowed and predicting no change gives 0.70. A change of insulator was 0.69 eV off for electrons, against 0.64, and 0.87 for holes, against 0.92. Without silica, both were about twice as far off as predicting no change. Against internal photoemission, the conduction edges of insulators other than silica lay 0.5 eV too low on silicon, on average, and 0.5 eV too high on germanium. Barriers for holes were 0.7 eV too high on average, and Al₂O₃'s and HfO₂'s on silicon 0.9 to 2.3 eV too high. Nine of the alloy channels weren't compared, SiGe among them. The channel's gap, which the barrier for electrons subtracts, is unchecked, as are the density, the permittivity and the bonds.", "properties": {}}, "caveats": ["The potential feels no long-range field, and it sets where the ions near the interface end up, and so the interface's dipole. Melting eight pairs again in r²SCAN moved their mean barriers by up to 0.7 eV, and the standard errors leave that out.", "A stack has a gap if r²SCAN gives it over 0.3 eV at its one k-point. The others are averaged in, and the mean is unsound if they are the majority.", "By our own rule, a cell is partly crystallised if its cations' strongest Bragg peak is over half a perfect crystal's. Glassy ones have 0.15 to 0.4 of it, and some lie between.", "The hybrid's gaps of these glasses can miss those of real films by about 2 eV either way. Silica's is 9.9 eV against a measured 8.9 (Afanas'ev and Stesmans, 2000)."], "caution": "Some of these results are doubtful; see the notes after them.", "this_stack": {"electron_barrier_ev": 3.068, "hole_barrier_ev": 2.41, "r2scan_gap_at_one_k_point_ev": 0.993}, "mean_of_all_stacks": {"electron_barrier_ev": 2.969, "hole_barrier_ev": 2.509, "percent_with_a_gap": 100.0}, "partly_crystallised": false, "strongest_bragg_peak_of_the_cations": 0.203, "mean_atom_of_the_channel_faces": {"bonds_to_insulator_anions": 2.062, "bonds_to_insulator_cations": 0.125, "bonds_along_the_face": 0.0, "share_with_under_four_bonds": 0.125}, "largest_force_left_ev_angstrom": 0.216, "quench_ps": 13.8, "structure_from_learned_potential": {"lattice_angstrom": [[13.113, 0.0, 0.0], [0.0, 13.113, 0.0], [0.0, 0.0, 33.89]], "sites_fractional": [["In", 0.0353, 0.0557, 0.4763], ["In", 0.2682, 0.2262, 0.49], ["In", 0.0431, 0.4576, 0.4858], ["In", 0.2674, 0.7973, 0.494], ["In", 0.4806, 0.9832, 0.479], ["In", 0.7594, 0.2615, 0.4691], ["In", 0.519, 0.6262, 0.5022], ["In", 0.7577, 0.7538, 0.4898], ["Sb", 0.1526, 0.3499, 0.4319], ["Sb", 0.3866, 0.1295, 0.4318], ["Sb", 0.1265, 0.8846, 0.4385], ["Sb", 0.3742, 0.6519, 0.4413], ["Sb", 0.617, 0.4037, 0.4439], ["Sb", 0.8833, 0.1313, 0.427], ["Sb", 0.6321, 0.8721, 0.4369], ["Sb", 0.8926, 0.6143, 0.4472], ["In", 0.0082, 0.2578, 0.3824], ["In", 0.2519, 0.003, 0.3873], ["In", 0.9986, 0.7475, 0.3911], ["In", 0.2579, 0.5056, 0.3888], ["In", 0.5155, 0.2671, 0.3885], ["In", 0.7466, 0.9966, 0.3857], ["In", 0.5044, 0.7557, 0.3867], ["In", 0.7559, 0.5056, 0.3914], ["Sb", 0.125, 0.125, 0.3386], ["Sb", 0.375, 0.375, 0.3386], ["Sb", 0.125, 0.625, 0.3386], ["Sb", 0.375, 0.875, 0.3386], ["Sb", 0.625, 0.125, 0.3386], ["Sb", 0.875, 0.375, 0.3386], ["Sb", 0.625, 0.625, 0.3386], ["Sb", 0.875, 0.875, 0.3386], ["In", 0.0, 0.0, 0.2902], ["In", 0.25, 0.25, 0.2902], ["In", 0.0, 0.5, 0.2902], ["In", 0.25, 0.75, 0.2902], ["In", 0.5, 0.0, 0.2902], ["In", 0.75, 0.25, 0.2902], ["In", 0.5, 0.5, 0.2902], ["In", 0.75, 0.75, 0.2902], ["Sb", 0.125, 0.375, 0.2418], ["Sb", 0.375, 0.125, 0.2418], ["Sb", 0.125, 0.875, 0.2418], ["Sb", 0.375, 0.625, 0.2418], ["Sb", 0.625, 0.375, 0.2418], ["Sb", 0.875, 0.125, 0.2418], ["Sb", 0.625, 0.875, 0.2418], ["Sb", 0.875, 0.625, 0.2418], ["In", 0.0, 0.25, 0.1935], ["In", 0.25, 0.0, 0.1935], ["In", 0.0, 0.75, 0.1935], ["In", 0.25, 0.5, 0.1935], ["In", 0.5, 0.25, 0.1935], ["In", 0.75, 0.0, 0.1935], ["In", 0.5, 0.75, 0.1935], ["In", 0.75, 0.5, 0.1935], ["Sb", 0.125, 0.125, 0.1451], ["Sb", 0.375, 0.375, 0.1451], ["Sb", 0.125, 0.625, 0.1451], ["Sb", 0.375, 0.875, 0.1451], ["Sb", 0.625, 0.125, 0.1451], ["Sb", 0.875, 0.375, 0.1451], ["Sb", 0.625, 0.625, 0.1451], ["Sb", 0.875, 0.875, 0.1451], ["In", 0.9976, 0.0029, 0.0976], ["In", 0.2456, 0.2537, 0.0962], ["In", 0.0059, 0.4889, 0.0955], ["In", 0.2489, 0.749, 0.0976], ["In", 0.5058, 0.9955, 0.0975], ["In", 0.7428, 0.2549, 0.093], ["In", 0.5176, 0.4816, 0.0972], ["In", 0.7444, 0.7487, 0.0943], ["Sb", 0.1086, 0.3511, 0.0427], ["Sb", 0.3824, 0.1246, 0.0511], ["Sb", 0.1284, 0.8793, 0.0491], ["Sb", 0.3683, 0.597, 0.0566], ["Sb", 0.6233, 0.3712, 0.0363], ["Sb", 0.8679, 0.1118, 0.0461], ["Sb", 0.6109, 0.8689, 0.044], ["Sb", 0.8476, 0.5924, 0.0497], ["In", 0.0061, 0.1777, 0.9867], ["In", 0.2529, 0.0205, 0.001], ["In", 0.979, 0.7362, 0.0205], ["In", 0.2905, 0.4391, 0.0079], ["In", 0.4793, 0.2409, 0.9905], ["In", 0.7799, 0.948, 1.0], ["In", 0.474, 0.7233, 0.0069], ["In", 0.7097, 0.5443, 0.9817], ["O", 0.6926, 0.6232, 0.7458], ["Lu", 0.1636, 0.1881, 0.8465], ["O", 0.7092, 0.1528, 0.9289], ["Lu", 0.4915, 0.2409, 0.8824], ["O", 0.057, 0.1721, 0.5939], ["Lu", 0.6919, 0.8699, 0.7574], ["O", 0.4376, 0.2605, 0.8186], ["Lu", 0.449, 0.4467, 0.6779], ["O", 0.6082, 0.6681, 0.9833], ["O", 0.8758, 0.0578, 0.6055], ["Lu", 0.582, 0.4702, 0.8888], ["Lu", 0.3182, 0.774, 0.6885], ["O", 0.3688, 0.7419, 0.9591], ["Lu", 0.6822, 0.6301, 0.8106], ["Lu", 0.8557, 0.0954, 0.9121], ["O", 0.9695, 0.0593, 0.532], ["Lu", 0.9011, 0.9333, 0.5648], ["Lu", 0.7513, 0.3083, 0.9252], ["Lu", 0.0766, 0.7214, 0.8824], ["O", 0.7823, 0.6936, 0.6645], ["O", 0.9696, 0.7649, 0.6756], ["Lu", 0.1672, 0.3176, 0.6842], ["O", 0.925, 0.3305, 0.6069], ["Lu", 0.4412, 0.6537, 0.6059], ["O", 0.7554, 0.6174, 0.9265], ["O", 0.0826, 0.3515, 0.9522], ["O", 0.8998, 0.2372, 0.9456], ["O", 0.1772, 0.5345, 0.5058], ["Lu", 0.5452, 0.8257, 0.6589], ["O", 0.1613, 0.1288, 0.9708], ["O", 0.0023, 0.3932, 0.5395], ["O", 0.7677, 0.2098, 0.5255], ["Lu", 0.2615, 0.5404, 0.7469], ["Lu", 0.6422, 0.075, 0.8156], ["O", 0.3777, 0.899, 0.5142], ["O", 0.4218, 0.5849, 0.5472], ["Lu", 0.3531, 0.0586, 0.845], ["O", 0.2765, 0.5307, 0.8579], ["Lu", 0.1992, 0.0312, 0.7348], ["Lu", 0.6683, 0.8416, 0.58], ["Lu", 0.3859, 0.2583, 0.5995], ["O", 0.7748, 0.5185, 0.837], ["Lu", 0.9903, 0.5101, 0.7657], ["Lu", 0.064, 0.9684, 0.8243], ["O", 0.201, 0.6521, 0.7026], ["Lu", 0.0067, 0.1052, 0.6516], ["O", 0.3738, 0.9003, 0.839], ["O", 0.0583, 0.9442, 0.752], ["Lu", 0.5242, 0.8174, 0.8425], ["O", 0.2538, 0.5173, 0.9545], ["O", 0.0864, 0.6629, 0.9833], ["O", 0.3821, 0.5117, 0.6264], ["O", 0.8738, 0.2203, 0.8662], ["Lu", 0.2991, 0.4764, 0.5401], ["Lu", 0.8874, 0.194, 0.5717], ["Lu", 0.6081, 0.035, 0.9163], ["O", 0.7909, 0.7574, 0.7981], ["O", 0.9045, 0.1638, 0.7558], ["O", 0.1662, 0.1131, 0.5073], ["O", 0.192, 0.7509, 0.5439], ["Lu", 0.099, 0.3416, 0.5957], ["O", 0.5236, 0.0815, 0.8612], ["O", 0.7356, 0.03, 0.7619], ["O", 0.4041, 0.9017, 0.6671], ["O", 0.5026, 0.1553, 0.9389], ["Lu", 0.1956, 0.775, 0.9656], ["Lu", 0.3604, 0.8388, 0.9064], ["O", 0.9047, 0.9338, 0.8072], ["Lu", 0.7795, 0.8669, 0.8478], ["Lu", 0.9904, 0.3117, 0.8998], ["O", 0.0754, 0.84, 0.9285], ["Lu", 0.901, 0.9935, 0.7414], ["O", 0.4581, 0.6807, 0.679], ["Lu", 0.2776, 0.7979, 0.8018], ["O", 0.4131, 0.1071, 0.6217], ["O", 0.3141, 0.204, 0.8807], ["O", 0.56, 0.5081, 0.8261], ["O", 0.0151, 0.2473, 0.6759], ["O", 0.2768, 0.0876, 0.7932], ["O", 0.1456, 0.0561, 0.6751], ["O", 0.7384, 0.2009, 0.8041], ["Lu", 0.2161, 0.5584, 0.6435], ["Lu", 0.9186, 0.8747, 0.9301], ["Lu", 0.2158, 0.2663, 0.9335], ["O", 0.2589, 0.9329, 0.9472], ["Lu", 0.125, 0.0508, 0.564], ["O", 0.668, 0.7452, 0.8629], ["Lu", 0.4181, 0.5912, 0.8206], ["Lu", 0.3177, 0.3702, 0.8436], ["Lu", 0.933, 0.3924, 0.6726], ["O", 0.0985, 0.6705, 0.6149], ["Lu", 0.7042, 0.5794, 0.6295], ["O", 0.7131, 0.4591, 0.5855], ["O", 0.3872, 0.7175, 0.8608], ["O", 0.5796, 0.8158, 0.7212], ["O", 0.5106, 0.6071, 0.908], ["O", 0.2514, 0.8602, 0.7466], ["O", 0.0912, 0.4367, 0.6486], ["Lu", 0.9354, 0.6756, 0.6221], ["O", 0.9718, 0.9913, 0.879], ["O", 0.2264, 0.7199, 0.908], ["O", 0.6225, 0.4711, 0.6625], ["O", 0.5027, 0.8506, 0.5925], ["O", 0.729, 0.2092, 0.605], ["O", 0.3676, 0.4526, 0.7902], ["O", 0.6888, 0.3656, 0.7701], ["Lu", 0.111, 0.0172, 0.9201], ["O", 0.4392, 0.3959, 0.8892], ["O", 0.9806, 0.388, 0.8114], ["O", 0.8798, 0.8267, 0.9876], ["Lu", 0.4218, 0.9742, 0.5716], ["O", 0.5363, 0.7043, 0.798], ["O", 0.0461, 0.3943, 0.7283], ["O", 0.3005, 0.711, 0.6265], ["Lu", 0.8426, 0.6788, 0.7206], ["O", 0.6319, 0.9116, 0.8145], ["O", 0.5022, 0.0693, 0.5299], ["Lu", 0.4849, 0.1708, 0.6864], ["O", 0.346, 0.0991, 0.7099], ["O", 0.3391, 0.3125, 0.9748], ["O", 0.7525, 0.033, 0.8587], ["O", 0.6842, 0.9062, 0.6477], ["O", 0.991, 0.6852, 0.7519], ["O", 0.1895, 0.4946, 0.583], ["O", 0.7601, 0.9473, 0.9342], ["O", 0.3048, 0.3121, 0.5404], ["O", 0.6024, 0.6969, 0.6159], ["O", 0.1575, 0.3508, 0.8764], ["Lu", 0.7808, 0.3514, 0.8307], ["O", 0.4807, 0.3047, 0.65], ["O", 0.2361, 0.2819, 0.6274], ["O", 0.988, 0.6148, 0.8338], ["O", 0.9441, 0.6077, 0.5623], ["Lu", 0.7074, 0.4615, 0.72], ["Lu", 0.7285, 0.069, 0.6389], ["Lu", 0.0967, 0.5142, 0.9575], ["Lu", 0.8348, 0.8602, 0.6623], ["Lu", 0.3432, 0.5965, 0.9106], ["O", 0.6512, 0.3202, 0.8721], ["Lu", 0.6213, 0.7156, 0.9228], ["O", 0.2606, 0.9734, 0.5911], ["O", 0.6561, 0.4254, 0.9453], ["O", 0.0415, 0.13, 0.812], ["O", 0.5247, 0.8682, 0.9078], ["Lu", 0.531, 0.6635, 0.7353], ["O", 0.8772, 0.0206, 0.6801], ["O", 0.8286, 0.8485, 0.7266], ["Lu", 0.2962, 0.0171, 0.6529], ["O", 0.5388, 0.2748, 0.5743], ["O", 0.1891, 0.8582, 0.6672], ["O", 0.8598, 0.4122, 0.896], ["O", 0.1935, 0.02, 0.8633], ["O", 0.3475, 0.6691, 0.771], ["O", 0.1163, 0.8045, 0.8273], ["Lu", 0.1033, 0.6168, 0.5541], ["O", 0.9074, 0.7729, 0.8774], ["Lu", 0.1077, 0.4884, 0.8436], ["O", 0.2857, 0.4403, 0.6973], ["Lu", 0.8742, 0.4624, 0.5749], ["Lu", 0.3237, 0.2231, 0.7629], ["O", 0.7877, 0.3289, 0.6956], ["O", 0.0421, 0.5599, 0.9023], ["O", 0.7803, 0.8681, 0.53], ["O", 0.4661, 0.2744, 0.7347], ["O", 0.8454, 0.8102, 0.6023], ["Lu", 0.8683, 0.5722, 0.8831], ["O", 0.6381, 0.7022, 0.5259], ["O", 0.0534, 0.9139, 0.5846], ["O", 0.2093, 0.2976, 0.8027], ["Lu", 0.0449, 0.2625, 0.7657], ["Lu", 0.9554, 0.7542, 0.8047], ["O", 0.1428, 0.534, 0.7861], ["Lu", 0.7482, 0.2104, 0.736], ["O", 0.1752, 0.2063, 0.7343], ["O", 0.6617, 0.0131, 0.5836], ["Lu", 0.6302, 0.1518, 0.554], ["Lu", 0.1796, 0.8167, 0.6048], ["O", 0.6451, 0.1415, 0.6895], ["O", 0.0876, 0.176, 0.9023], ["O", 0.8665, 0.5158, 0.7226], ["Lu", 0.6369, 0.3394, 0.6171], ["O", 0.8721, 0.5265, 0.6335], ["Lu", 0.8729, 0.1129, 0.819], ["Lu", 0.0946, 0.7874, 0.7127], ["O", 0.5235, 0.4962, 0.7332], ["O", 0.9658, 0.0287, 0.9552], ["Lu", 0.5203, 0.3808, 0.7799]]}, "structure_after_r2scan": {"lattice_angstrom": [[13.113, 0.0, 0.0], [0.0, 13.113, 0.0], [0.0, 0.0, 33.89]], "sites_fractional": [["In", 0.0274, 0.0619, 0.4764], ["In", 0.2581, 0.2346, 0.4879], ["In", 0.0281, 0.4682, 0.485], ["In", 0.2635, 0.8075, 0.4924], ["In", 0.4858, 0.9855, 0.4781], ["In", 0.7548, 0.2697, 0.4667], ["In", 0.5077, 0.6443, 0.5106], ["In", 0.7574, 0.7545, 0.4889], ["Sb", 0.1427, 0.3578, 0.4323], ["Sb", 0.3832, 0.1312, 0.4329], ["Sb", 0.1203, 0.8901, 0.4382], ["Sb", 0.3732, 0.6537, 0.4437], ["Sb", 0.6068, 0.4039, 0.4415], ["Sb", 0.8775, 0.1347, 0.426], ["Sb", 0.6317, 0.871, 0.4356], ["Sb", 0.8843, 0.6149, 0.4445], ["In", 0.0075, 0.257, 0.382], ["In", 0.2515, 0.0035, 0.3876], ["In", 0.9985, 0.7485, 0.391], ["In", 0.2577, 0.5065, 0.3898], ["In", 0.5123, 0.2624, 0.3878], ["In", 0.7461, 0.9963, 0.3852], ["In", 0.5022, 0.7531, 0.3873], ["In", 0.7509, 0.5016, 0.3901], ["Sb", 0.125, 0.125, 0.3386], ["Sb", 0.375, 0.375, 0.3386], ["Sb", 0.125, 0.625, 0.3386], ["Sb", 0.375, 0.875, 0.3386], ["Sb", 0.625, 0.125, 0.3386], ["Sb", 0.875, 0.375, 0.3386], ["Sb", 0.625, 0.625, 0.3386], ["Sb", 0.875, 0.875, 0.3386], ["In", 0.0, 0.0, 0.2902], ["In", 0.25, 0.25, 0.2902], ["In", 0.0, 0.5, 0.2902], ["In", 0.25, 0.75, 0.2902], ["In", 0.5, 0.0, 0.2902], ["In", 0.75, 0.25, 0.2902], ["In", 0.5, 0.5, 0.2902], ["In", 0.75, 0.75, 0.2902], ["Sb", 0.125, 0.375, 0.2418], ["Sb", 0.375, 0.125, 0.2418], ["Sb", 0.125, 0.875, 0.2418], ["Sb", 0.375, 0.625, 0.2418], ["Sb", 0.625, 0.375, 0.2418], ["Sb", 0.875, 0.125, 0.2418], ["Sb", 0.625, 0.875, 0.2418], ["Sb", 0.875, 0.625, 0.2418], ["In", 0.0, 0.25, 0.1935], ["In", 0.25, 0.0, 0.1935], ["In", 0.0, 0.75, 0.1935], ["In", 0.25, 0.5, 0.1935], ["In", 0.5, 0.25, 0.1935], ["In", 0.75, 0.0, 0.1935], ["In", 0.5, 0.75, 0.1935], ["In", 0.75, 0.5, 0.1935], ["Sb", 0.125, 0.125, 0.1451], ["Sb", 0.375, 0.375, 0.1451], ["Sb", 0.125, 0.625, 0.1451], ["Sb", 0.375, 0.875, 0.1451], ["Sb", 0.625, 0.125, 0.1451], ["Sb", 0.875, 0.375, 0.1451], ["Sb", 0.625, 0.625, 0.1451], ["Sb", 0.875, 0.875, 0.1451], ["In", 0.994, 0.0067, 0.0981], ["In", 0.2456, 0.2543, 0.0958], ["In", 0.0052, 0.4899, 0.095], ["In", 0.2487, 0.7503, 0.0977], ["In", 0.5021, 0.0007, 0.0974], ["In", 0.7409, 0.2566, 0.0926], ["In", 0.5153, 0.4839, 0.0967], ["In", 0.745, 0.7498, 0.0948], ["Sb", 0.1123, 0.3551, 0.0424], ["Sb", 0.3895, 0.1365, 0.0496], ["Sb", 0.1348, 0.8911, 0.0509], ["Sb", 0.3692, 0.6031, 0.0559], ["Sb", 0.63, 0.3824, 0.0364], ["Sb", 0.8659, 0.1158, 0.0466], ["Sb", 0.6123, 0.8735, 0.0461], ["Sb", 0.8553, 0.6025, 0.0487], ["In", 0.0093, 0.1837, 0.9895], ["In", 0.2567, 0.0335, 0.0009], ["In", 0.9861, 0.7522, 0.0216], ["In", 0.2876, 0.4501, 0.0059], ["In", 0.4869, 0.257, 0.9887], ["In", 0.7762, 0.9555, 0.0001], ["In", 0.4815, 0.7292, 0.0077], ["In", 0.724, 0.5654, 0.9794], ["O", 0.6939, 0.6377, 0.7468], ["Lu", 0.1617, 0.2122, 0.8413], ["O", 0.7174, 0.1708, 0.9329], ["Lu", 0.4986, 0.2641, 0.8802], ["O", 0.0601, 0.1908, 0.5945], ["Lu", 0.6864, 0.8858, 0.7577], ["O", 0.4463, 0.2864, 0.8175], ["Lu", 0.4441, 0.4366, 0.6851], ["O", 0.6208, 0.6865, 0.9856], ["O", 0.8859, 0.0859, 0.6071], ["Lu", 0.5965, 0.4914, 0.8864], ["Lu", 0.3129, 0.7898, 0.6881], ["O", 0.3794, 0.7583, 0.9603], ["Lu", 0.6832, 0.6486, 0.8122], ["Lu", 0.8605, 0.1126, 0.9141], ["O", 0.9623, 0.0803, 0.5314], ["Lu", 0.8844, 0.9576, 0.5645], ["Lu", 0.764, 0.326, 0.9226], ["Lu", 0.0893, 0.7572, 0.8843], ["O", 0.7729, 0.7072, 0.6644], ["O", 0.9633, 0.7763, 0.6745], ["Lu", 0.1682, 0.3262, 0.6841], ["O", 0.9284, 0.3475, 0.6087], ["Lu", 0.4316, 0.6477, 0.6156], ["O", 0.7722, 0.654, 0.9298], ["O", 0.1044, 0.3751, 0.9501], ["O", 0.9117, 0.2508, 0.948], ["O", 0.1634, 0.5463, 0.5023], ["Lu", 0.541, 0.846, 0.6562], ["O", 0.167, 0.1416, 0.9704], ["O", 0.9916, 0.3963, 0.5376], ["O", 0.7689, 0.2258, 0.5234], ["Lu", 0.2566, 0.5467, 0.7482], ["Lu", 0.6412, 0.0908, 0.815], ["O", 0.3793, 0.9028, 0.512], ["O", 0.4151, 0.5835, 0.5535], ["Lu", 0.3519, 0.0784, 0.8428], ["O", 0.283, 0.555, 0.8595], ["Lu", 0.1989, 0.0532, 0.7343], ["Lu", 0.6706, 0.8534, 0.5772], ["Lu", 0.3838, 0.2683, 0.5963], ["O", 0.7548, 0.5308, 0.848], ["Lu", 0.9845, 0.5178, 0.7661], ["Lu", 0.0583, 0.9868, 0.8221], ["O", 0.198, 0.6601, 0.7017], ["Lu", 0.0034, 0.1229, 0.6527], ["O", 0.3749, 0.9168, 0.8387], ["O", 0.0558, 0.9614, 0.7517], ["Lu", 0.5287, 0.8368, 0.8435], ["O", 0.2602, 0.5433, 0.9556], ["O", 0.0929, 0.6804, 0.9841], ["O", 0.3599, 0.5221, 0.6422], ["O", 0.8699, 0.2467, 0.8698], ["Lu", 0.2885, 0.4872, 0.5348], ["Lu", 0.8907, 0.2155, 0.5707], ["Lu", 0.6155, 0.0563, 0.9136], ["O", 0.7962, 0.7723, 0.7998], ["O", 0.8893, 0.1675, 0.7537], ["O", 0.1604, 0.1186, 0.5054], ["O", 0.188, 0.7631, 0.5421], ["Lu", 0.1022, 0.3571, 0.5943], ["O", 0.5223, 0.1006, 0.8597], ["O", 0.7152, 0.0466, 0.7577], ["O", 0.3973, 0.9176, 0.666], ["O", 0.5069, 0.1757, 0.9367], ["Lu", 0.2058, 0.7904, 0.967], ["Lu", 0.3694, 0.8599, 0.9077], ["O", 0.8954, 0.9636, 0.8069], ["Lu", 0.7853, 0.8872, 0.8483], ["Lu", 0.9999, 0.3296, 0.9024], ["O", 0.0816, 0.861, 0.9316], ["Lu", 0.8964, 0.0054, 0.7415], ["O", 0.4548, 0.7045, 0.6787], ["Lu", 0.2758, 0.8217, 0.7987], ["O", 0.4068, 0.117, 0.6157], ["O", 0.3137, 0.2261, 0.8785], ["O", 0.5587, 0.5313, 0.8243], ["O", 0.0044, 0.2579, 0.6847], ["O", 0.2849, 0.1115, 0.7897], ["O", 0.1441, 0.073, 0.674], ["O", 0.736, 0.2169, 0.8031], ["Lu", 0.1996, 0.5807, 0.642], ["Lu", 0.9217, 0.889, 0.9317], ["Lu", 0.2242, 0.2729, 0.9333], ["O", 0.2655, 0.9508, 0.947], ["Lu", 0.1163, 0.0638, 0.5637], ["O", 0.6709, 0.7609, 0.8635], ["Lu", 0.4178, 0.6152, 0.8202], ["Lu", 0.3229, 0.3909, 0.8433], ["Lu", 0.9308, 0.4113, 0.673], ["O", 0.09, 0.6852, 0.6122], ["Lu", 0.6962, 0.5938, 0.6287], ["O", 0.7087, 0.4729, 0.5839], ["O", 0.4067, 0.7324, 0.8658], ["O", 0.5805, 0.8331, 0.7188], ["O", 0.5274, 0.6212, 0.9136], ["O", 0.2501, 0.8793, 0.7438], ["O", 0.094, 0.4462, 0.6482], ["Lu", 0.9268, 0.693, 0.6197], ["O", 0.9722, 0.007, 0.8789], ["O", 0.238, 0.7446, 0.9085], ["O", 0.6168, 0.482, 0.6611], ["O", 0.5148, 0.8885, 0.5917], ["O", 0.7281, 0.2239, 0.6028], ["O", 0.3695, 0.4765, 0.7908], ["O", 0.6864, 0.3868, 0.7701], ["Lu", 0.1153, 0.035, 0.9181], ["O", 0.4473, 0.419, 0.8883], ["O", 0.9323, 0.3806, 0.7975], ["O", 0.8842, 0.841, 0.9893], ["Lu", 0.4145, 0.9881, 0.5687], ["O", 0.5389, 0.7277, 0.7965], ["O", 0.0511, 0.4155, 0.726], ["O", 0.2945, 0.724, 0.6246], ["Lu", 0.8408, 0.6922, 0.7203], ["O", 0.6396, 0.9283, 0.8164], ["O", 0.5125, 0.0712, 0.5285], ["Lu", 0.4859, 0.1836, 0.6842], ["O", 0.3427, 0.121, 0.705], ["O", 0.345, 0.3268, 0.974], ["O", 0.7495, 0.0551, 0.8611], ["O", 0.68, 0.9282, 0.6454], ["O", 0.9903, 0.6982, 0.751], ["O", 0.1866, 0.5094, 0.5801], ["O", 0.7639, 0.96, 0.9348], ["O", 0.294, 0.3233, 0.5381], ["O", 0.5912, 0.7105, 0.6143], ["O", 0.1445, 0.3752, 0.8696], ["Lu", 0.7796, 0.3703, 0.824], ["O", 0.4791, 0.3128, 0.6461], ["O", 0.237, 0.296, 0.6261], ["O", 0.9705, 0.608, 0.829], ["O", 0.9373, 0.6191, 0.5597], ["Lu", 0.7057, 0.4767, 0.7187], ["Lu", 0.7377, 0.0846, 0.6382], ["Lu", 0.1025, 0.5377, 0.9541], ["Lu", 0.8244, 0.8719, 0.6629], ["Lu", 0.361, 0.6155, 0.9127], ["O", 0.654, 0.3352, 0.8728], ["Lu", 0.6301, 0.7404, 0.9248], ["O", 0.2517, 0.9837, 0.5889], ["O", 0.6744, 0.4482, 0.9433], ["O", 0.0379, 0.1498, 0.8087], ["O", 0.5339, 0.8916, 0.9085], ["Lu", 0.5329, 0.6814, 0.7341], ["O", 0.8728, 0.0317, 0.6793], ["O", 0.8231, 0.8615, 0.7271], ["Lu", 0.2918, 0.0324, 0.6506], ["O", 0.5382, 0.2824, 0.5708], ["O", 0.1809, 0.8685, 0.6652], ["O", 0.8878, 0.4455, 0.9076], ["O", 0.1914, 0.0377, 0.8593], ["O", 0.3396, 0.6874, 0.7715], ["O", 0.1163, 0.8204, 0.8252], ["Lu", 0.0966, 0.6316, 0.5515], ["O", 0.9179, 0.7895, 0.8767], ["Lu", 0.1227, 0.5244, 0.8475], ["O", 0.2915, 0.4068, 0.7138], ["Lu", 0.8697, 0.4746, 0.5752], ["Lu", 0.3204, 0.257, 0.7579], ["O", 0.7869, 0.3434, 0.6963], ["O", 0.0569, 0.6011, 0.9001], ["O", 0.787, 0.8717, 0.5252], ["O", 0.4756, 0.2969, 0.7301], ["O", 0.8367, 0.8266, 0.6016], ["Lu", 0.8727, 0.5936, 0.8851], ["O", 0.6338, 0.7205, 0.5268], ["O", 0.0426, 0.9272, 0.5815], ["O", 0.2247, 0.3188, 0.8019], ["Lu", 0.0189, 0.2699, 0.7542], ["Lu", 0.9576, 0.7557, 0.8061], ["O", 0.1391, 0.5453, 0.7872], ["Lu", 0.7394, 0.2217, 0.7349], ["O", 0.1673, 0.2181, 0.7351], ["O", 0.7087, 0.0208, 0.5758], ["Lu", 0.6386, 0.1591, 0.5525], ["Lu", 0.1716, 0.833, 0.6029], ["O", 0.6456, 0.1592, 0.6853], ["O", 0.0966, 0.1933, 0.9007], ["O", 0.8659, 0.5299, 0.7201], ["Lu", 0.632, 0.3507, 0.6147], ["O", 0.8672, 0.5431, 0.6323], ["Lu", 0.873, 0.1386, 0.821], ["Lu", 0.088, 0.8008, 0.7118], ["O", 0.5241, 0.5143, 0.7323], ["O", 0.9721, 0.0427, 0.9553], ["Lu", 0.5218, 0.4037, 0.7809]]}, "definitions": "The barrier for holes is the channel's valence edge less the insulator's, and that for electrons is the insulator's conduction edge less the channel's. By our own rule, the glass's valence edge passes over one filled level for every 20 anions, which in oxides usually puts it 0.2 to 0.7 eV under the highest, and with nitrogen can put it further. Its conduction edge passes over up to as many empty levels that are spread over fewer than ten atoms.", "notes_on_the_results": {"caveats": ["The channel has next to no gap in this calculation, and any that the real one has would lower the barrier for electrons."]}, "run_times": ["r²SCAN and HSE06 on the channel's crystal in our DFT code (8 atoms): 59 s on 16 vCPUs (AMD EPYC).", "melt, quench and vibrations of the glass with PET-MAD, 6 runs (100 atoms): 776 to 1,995 s each on 4 vCPUs (AMD EPYC, Intel Xeon).", "r²SCAN relaxation of the glass in our DFT code, 6 runs (100 atoms): 135 to 831 s each on 16 vCPUs (AMD EPYC).", "levels of the glass in our DFT code, once with HSE06 and twice with dielectric-dependent PBE0, 6 runs (100 atoms): 531 to 915 s each on 16 vCPUs (AMD EPYC, Intel Xeon).", "melt and quench of the insulator on the channel with PET-MAD, 10 runs (275 atoms): 845 to 1,840 s each on 16 vCPUs (AMD EPYC, Intel Xeon).", "r²SCAN relaxation of the stack in our DFT code, 10 runs (275 atoms): 967 to 2,506 s each on 16 vCPUs (AMD EPYC, Intel Xeon)."]}